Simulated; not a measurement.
{"formula": "DyCrO3", "space_group": "Pnma", "property": "Bader charges", "method": {"name": "r²SCAN+U (U = 1 eV on Cr), with Bader's analysis of the density", "program": "our DFT code", "known_error": "In our tests on ten compounds of lanthanides with 4f in the core, our DFT code's charge on the lanthanide was 0.03 to 0.08 e higher than VASP's, and no other element's differed by more."}, "notes": ["A Bader charge is not an oxidation state: in a salt it's usually smaller, and in an alloy it also counts how the atoms share the space.", "Our own script averages the atoms' charges, and gives any maximum of the density on a bond between two like atoms of a non-metal or metalloid to those atoms.", "The remaining notes are on the crystal's structure and ground state.", "Dy is calculated as trivalent, with its 4f electrons held in the core, so their moment and levels are left out. Its PAW file is pslibrary's, regenerated with an added f projector that was set by agreement with VASP.", "In our tests on oxides, the gap in r²SCAN with a U missed measured ones by 0.5 eV on average, and was about as often too wide as too narrow.", "r²SCAN+U can choose the wrong magnetic order, or give one to a crystal that really has none."], "caution": "The crystal's structure or ground state is in some doubt; see the notes after the results.", "values": {"mean_charges_e": {"Dy": 2.19, "Cr": 1.85, "O": -1.35}, "mean_basin_volumes_Å3": {"Dy": 12.8, "Cr": 7.4, "O": 11.5}}, "structure": {"cell": {"a": 5.53, "b": 7.538, "c": 5.234}, "sites": [["Dy", "4c", 0.068, 0.25, 0.4815], ["Cr", "4a", 0, 0, 0], ["O", "4c", 0.4645, 0.25, 0.6069], ["O", "8d", 0.1983, 0.5546, 0.6935]], "relaxed_in": "r²SCAN+U (U = 1 eV on Cr)", "starting_structure": "a measured one from the Crystallography Open Database"}, "ground_state": {"method": "r²SCAN+U", "program": "our DFT code", "energy_above_hull_meV_per_atom": 0, "magnetic_order_without_4f_moments": "antiferromagnetic"}, "notes_on_the_results": {"notes": ["The remaining notes are on the crystal's structure and ground state.", "Learned potentials relaxed some other structures of this formula and put them higher, and DFT didn't calculate them, so one may still be lower."]}, "run_times": {"this_property": ["Our DFT code, r²SCAN+U single point with Bader charges (20 atoms, 200 k-points, spin-polarised): 37 s on 16 vCPUs (AMD EPYC)."]}}